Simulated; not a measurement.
{"formula": "LaYInAl", "space_group": "F-43m", "property": "plasma frequency and Fermi velocity", "method": {"name": "r²SCAN", "program": "The DFT code and BoltzTraP2 26.3.1", "known_error": "In our tests on 28 metals, its plasma frequencies missed the measured ones by 13% in the median and were mostly too high, most of all in the magnets Fe and FeSn, at 1.7 and 2.6 times the measured."}, "notes": ["BoltzTraP2 interpolated the bands from 72 irreducible k-points. The sums over the Fermi surface are at 300 K, without spin–orbit coupling. The plasma frequency is Drude's, unscreened. All electrons are taken to have one mean free path λ, which isn't calculated. Correlations that make electrons heavier are left out."], "structure": {"cell": {"a": 7.58}, "sites": [["La", "4a", 0, 0, 0], ["Y", "4b", 0.5, 0.5, 0.5], ["In", "4c", 0.25, 0.25, 0.25], ["Al", "4d", 0.75, 0.75, 0.75]], "relaxed_in": "r²SCAN", "starting_structure": "a calculated one from the Alexandria database"}, "values": {"plasma_frequency_eV": 3.66, "rms_fermi_velocity_1e5_m_per_s": 5.88, "resistivity_times_mean_free_path_1e-16_ohm_m2": 24.0}, "ground_state": {"method": "r²SCAN", "program": "dft", "energy_above_hull_meV_per_atom": 86, "magnetic_order": "none"}, "notes_on_the_results": {"notes": ["On their own k-mesh, these sums have 0.40 states per eV and atom at the Fermi level."]}, "run_times": {"this_property": ["r²SCAN single point with band energies, 3 runs (4 atoms, 432 k-points): from 9 s (bands at 35 k-points) to 27 s (bands at 320 k-points) on 4 vCPUs (Intel Xeon), summing to 46 s.", "BoltzTraP2, band interpolation and Boltzmann transport, 2 runs (4 atoms): 9 s (3 bands, 35 irreducible k-points) and 10 s (4 bands, 72 irreducible k-points) on 4 vCPUs (AMD EPYC).", "Together these used 4.3 vCPU-minutes."]}}